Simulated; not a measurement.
{"formula": "NaMo6Cl13", "space_group": "P-1", "property": "orbital make-up of the electronic states", "method": {"name": "r²SCAN+U+rVV10 (U = 2.7 eV on Mo), with Löwdin's projections of the states", "program": "our DFT code", "known_error": "In our tests on eleven compounds of Cr to Ni, VASP's U, which acts on other orbitals than our DFT code's, gave the d states 1 to 9 points more of the valence edge, in one made the lowest empty state another band's, and moved the d states' centre up by up to 0.4 eV and the anion's p down by up to 0.6 in the five where those were compared, while another choice of orbitals often changes a share by 10 to 60% of itself."}, "notes": ["Our DFT code projects the states on free atoms' orbitals, made orthogonal by Löwdin's method, and our own script averages over energy, so counts and shares are approximate.", "A shell's centre is the mean energy of the middle 80% of its filled states, over all its element's atoms, and its marks are the means around their 10% and 90% points. Its count includes its share of the bonds, so a formally empty shell has one too.", "Energies are from the valence-band top, and states are counted down to −17 eV. A shell may have gaps between its marks, so its centre is a mean and needn't be a level. Weight in a distant band can pull a mark far out, and the centre too.", "The U lowers the filled states of the shell that it acts on and raises the empty ones, so these figures depend on its size.", "The shares of the highest filled and the lowest empty state are means over any states that are degenerate with them. Those within 0.3 eV can differ, since a flatter band nearby can outweigh that state.", "The rest of the states lies in shells that aren't named, such as most elements' outer s, or in no orbital, as between the atoms. Most metals' empty p shells aren't projected on, so their neighbours' counts and shares take in part of that weight.", "The remaining notes are on the crystal's structure and ground state.", "A U works against bonds between atoms of Mo or W, and favours moments in their place. There are such bonds in this crystal, whose energy above the hull may therefore be much too high, unless the competing phases have them too.", "In our tests on five chlorides and bromides, the gap in r²SCAN with a U was up to 1.5 eV too narrow."], "caution": "The crystal's structure or ground state is in some doubt; see the notes after the results.", "structure": {"cell": {"a": 8.853, "b": 8.976, "c": 13.871, "alpha": 96.46, "beta": 101.19, "gamma": 115.51}, "sites": [["Na", "2i", -0.007, 0.2386, 0.2761], ["Mo", "2i", 0.2935, 0.9913, 0.4361], ["Mo", "2i", 0.3081, 0.3789, 0.043], ["Mo", "2i", 0.3642, 0.5443, 0.9008], ["Mo", "2i", 0.3961, 0.7677, 0.4745], ["Mo", "2i", 0.4429, 0.0072, 0.6202], ["Mo", "2i", 0.4543, 0.3065, 0.913], ["Cl", "2i", 0.024, -0.0128, 0.3573], ["Cl", "2i", 0.0517, 0.2119, 0.0955], ["Cl", "2i", 0.1428, 0.2416, 0.8664], ["Cl", "2i", 0.1465, 0.7722, 0.5296], ["Cl", "2i", 0.1817, 0.5816, 0.7611], ["Cl", "2i", 0.2311, 0.616, 0.0306], ["Cl", "2i", 0.2614, 0.4626, 0.4348], ["Cl", "2i", 0.2561, 0.7631, 0.2978], ["Cl", "2i", 0.3444, 0.2158, 0.5759], ["Cl", "2i", 0.3765, 0.0316, 0.7916], ["Cl", "2i", 0.4036, 0.1542, 0.0525], ["Cl", "2i", 0.4576, 0.2072, 0.3465], ["Cl", "2i", 0.484, 0.5244, 0.218]], "relaxed_in": "r²SCAN+U+rVV10 (U = 2.7 eV on Mo)", "starting_structure": "a calculated one from the Materials Project"}, "values": {"filled_shells": {"Mo 4d": {"electrons_per_atom": 5.0, "centre_eV": -2.1, "lower_mark_eV": -6.0, "upper_mark_eV": -0.2}, "Cl 3p": {"electrons_per_atom": 5.3, "centre_eV": -3.05, "lower_mark_eV": -5.1, "upper_mark_eV": -0.7}}, "shares_within_0.3_eV_of_the_valence_band_top_percent": {"Mo 4d": 57, "Cl 3p": 41, "the rest": 2}, "shares_within_0.3_eV_of_the_conduction_band_bottom_percent": {"Mo 4d": 89, "Cl 3p": 9, "the rest": 3}, "shares_of_the_highest_filled_state_percent": {"Mo 4d": 60, "Cl 3p": 38, "the rest": 2}, "shares_of_the_lowest_empty_state_percent": {"Mo 4d": 100}}, "ground_state": {"method": "r²SCAN+U+rVV10", "program": "our DFT code", "energy_above_hull_meV_per_atom": 287, "magnetic_order": "none"}, "notes_on_the_results": {"notes": ["The remaining notes are on the crystal's structure and ground state.", "The lowest calculated mixture of competing phases rests on the fitted energy of Mo, with which that metal's compounds are usually off by 0.1 eV for each of its atoms, and seldom by over 0.3. Alloys and other metal-rich compounds of Mo are left out in r²SCAN+U+rVV10, and one of them might lower the mixture."]}, "run_times": {"this_property": ["Our DFT code, r²SCAN+U+rVV10 single point with density of states (40 atoms, 48 k-points, 280-point k-mesh for the density of states): 4.7 min on 16 vCPUs (AMD EPYC)."]}}